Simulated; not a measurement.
{"formula": "RbCrVI6", "space_group": "P312", "property": "refractive index and optical absorption", "method": {"name": "r²SCAN+U+rVV10 by independent particles, moved to HSE06's gap, without excitons, local fields, phonons or spin–orbit coupling", "program": "dft", "known_error": "We have no test on magnets, and in our tests on 54 other crystals with direct gaps over 1.2 eV, it missed the refractive index measured below the gap by 3% on average."}, "notes": ["In a magnet one shift for all transitions is crude, and those within an ion's own shell, which colour many such crystals, are missing. If p, d or f levels of I form a band edge, spin–orbit coupling mixes them, which can brighten a weak or forbidden transition, though not one that parity forbids.", "HSE06 can hold up moments and open a false gap in a compound that is really a metal, as many with one d electron or a mixed valence are.", "The onsets share the error of HSE06's gap. In our tests on 44 magnetic insulators of 3d metals, HSE06 missed the measured gap, mostly an edge of absorption, by 0.7 eV on average, and was usually too wide.", "Coordinates of k are in the reciprocal axes of the conventional cell.", "The remaining notes are on the crystal's structure and ground state.", "In our tests on five chlorides and bromides, the gap in r²SCAN with a U was up to 1.5 eV too narrow.", "r²SCAN+U+rVV10 can choose the wrong magnetic order, or give one to a crystal that really has none."], "caution": "Some of these results are doubtful; see the notes after them.", "structure": {"cell": {"a": 7.204, "c": 8.077}, "sites": [["Rb", "1a", 0, 0, 0], ["Cr", "1d", "1/3", "2/3", 0.5], ["V", "1f", "2/3", "1/3", 0.5], ["I", "6l", 0.0086, 0.3668, 0.6968]], "relaxed_in": "r²SCAN+U+rVV10 (U = 1 eV on Cr and 1 eV on V)", "starting_structure": "a calculated one from the Alexandria database"}, "values": {"refractive_index_at_long_wavelengths": 2.11, "electronic_permittivity": 4.45, "refractive_index_at_589_nm": 1.99, "refractive_index_at_589_nm_by_polarisation": {"across c": 1.93, "along c": 2.1}, "birefringence_at_long_wavelengths": 0.126, "birefringence_at_589_nm": 0.166, "abbe_number": null, "onset_of_direct_absorption_at_1_per_μm_eV": 1.64, "onset_above_band_gap_eV": 0.03, "onset_of_direct_absorption_at_10_per_μm_eV": 1.88, "direct_absorption_at_589_nm_per_μm": 1.2, "efficiency_of_an_ideal_solar_cell_0.5_μm_thick_by_direct_absorption_percent": 23.4}, "ground_state": {"method": "r²SCAN+U+rVV10", "program": "dft", "energy_above_hull_meV_per_atom": 46, "magnetic_order": "ferromagnetic", "kind_of_order_is_decided_in_this_method": false}, "notes_on_the_results": {"notes": ["Every transition is moved up by 0.76 eV, which makes the least direct gap 1.64 eV, as in HSE06. The band gap in HSE06 is 1.61 eV, and without phonons nothing is absorbed between the two.", "The transition across r²SCAN+U+rVV10's least direct gap, at a point near k = (0.66, −0.32, 0.17), is weak: its Kane energy 2|p|²/m is 0.03 eV, as a mean over polarisations (0.05 across c and 0.00 along c). No transition at that point up to 3.0 eV higher has a mean Kane energy of 1 eV.", "The polarisations' onsets lie close together: their spread, from where one reaches 1 per μm to where all do, is 0.04 eV.", "Up to 9 eV, the mean ε₂, smoothed by 0.1 eV, has 5 peaks, of which the lowest in energy and the most prominent are 1.4 at 1.9 eV, 2.2 at 2.6 eV, 3.7 at 4.7 eV and 3.6 at 5.9 eV.", "Light of 589 nm lies above the direct gap, so the index there is the real part of a complex one, which we haven't tested and which can change fast with the wavelength. The mean index rises by 0.2452 from 656 to 486 nm, for an Abbe number of 4.1, which doesn't count, since the crystal absorbs at or near those wavelengths.", "Sunlight (AM1.5G) offers 25.3 mA/cm² above the band gap of 1.61 eV, of which a film 500 nm thick on a mirror, with no reflection at its front, absorbs 19.6. With only the radiative loss of a perfect absorber with that gap, a film's efficiency would be 23.4%.", "The remaining notes are on the crystal's structure and ground state.", "The magnetic order is undecided, since the lowest states are too close to rank with confidence.", "The gap depends on the order: in r²SCAN+U+rVV10 and on the same k-points, another state, with opposed spins and no net moment, has a gap that is 0.06 eV wider."]}, "run_times": {"this_property": ["HSE06 single point with band energies (9 atoms, 3×3×3 k-mesh, bands at 6 k-points, spin-polarised): 3.3 min on 16 vCPUs (Intel Xeon).", "r²SCAN+U+rVV10 single point with independent-particle optics (9 atoms, 150 k-points, 143 bands, k·p interpolation between the k-points, spin-polarised): 77 s on 16 vCPUs (Intel Xeon).", "r²SCAN+U+rVV10 single point with independent-particle optics (9 atoms, 150 k-points, 1 k-point for the optics, 27 empty bands, spin-polarised): 95 s on 16 vCPUs (Intel Xeon).", "Together these used 99 vCPU-minutes."]}}